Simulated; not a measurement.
{"formula": "Sr2Cu2SbP", "space_group": "P-6m2", "property": "relaxed structure and formation energy", "method": {"name": "r²SCAN", "program": "our DFT code", "known_error": "On compounds other than oxides and halides in our tests, it missed measured formation enthalpies by 0.06 eV per atom and volumes by 1.6% on average. Its competing phases and elements may have used any of our builds. Put on one zero, their energies agreed within 0.13 meV per atom in nine of ten, but about one magnetic run in fifty ended in another state."}, "notes": ["A learned potential took the relaxation's first steps, and DFT finished it. No distortion of lower symmetry was looked for, except any that an order of spins or orbitals brings, so the crystal may be unstable against one.", "The values with spin–orbit coupling rest on a further run, with no atom moved. All the others leave it out.", "The hull is built from a list of measured and predicted phases of these elements, in the same method. Most of those were relaxed by a learned potential and then loosely by DFT, which in a few left the potential's cell as it was.", "In our tests the cohesive energies of 22 transition metals missed by 0.4 eV per atom on average, and a compound carries its elements' errors in proportion.", "A label such as Cu1 counts that element's sites, in the structure's order.", "Our list of phases has no other structure of this formula, so none was compared."], "caution": "Some of these results are doubtful; see the notes after them.", "values": {"formation_energy_eV_per_atom": -0.845, "energy_above_hull_meV_per_atom": 52, "cohesive_energy_eV_per_atom": 3.73, "band_gap_eV": 0.0, "states_at_fermi_level_per_eV_per_atom": 0.1, "unenhanced_sommerfeld_coefficient_mJ_per_K2_per_mol_of_atoms": 0.25, "density_g_per_cm3": 5.36, "volume_Å3_per_atom": 23.5, "magnetic_order": "none", "formation_energy_with_spin_orbit_eV_per_atom": -0.845, "band_gap_with_spin_orbit_eV": 0.0, "states_at_fermi_level_with_spin_orbit_per_eV_per_atom": 0.12, "dimensions_of_bonding": 3, "is_polar": false, "nearest_neighbours_Å": {"Cu–P": 2.5, "Cu–Sb": 2.5, "Sr–Cu": 3.24}, "neighbours": {"Sr": "6 Cu (3 at 3.24 and 3 at 3.39 Å), 3 P at 3.24 Å and 3 Sb at 3.39 Å", "Cu1": "3 P at 2.50 Å and 6 Sr at 3.24 Å [CuP₃ trigonal plane]", "Cu2": "3 Sb at 2.50 Å and 6 Sr at 3.39 Å", "Sb": "3 Cu at 2.50 Å and 6 Sr at 3.39 Å", "P": "3 Cu at 2.50 Å and 6 Sr at 3.24 Å"}, "lowest_mixture_of_other_formulas": [{"formula": "SrCuP", "space_group": "P6_3/mmc", "share_of_atoms": 0.5, "formation_energy_eV_per_atom": -0.958, "structure_is_from": "the Materials Project"}, {"formula": "SrCuSb", "space_group": "P6_3/mmc", "share_of_atoms": 0.5, "formation_energy_eV_per_atom": -0.835, "structure_is_from": "the Materials Project"}], "energy_above_that_mixture_meV_per_atom": 52}, "structure": {"cell": {"a": 4.325, "c": 8.706}, "sites": [["Sr", "2g", 0, 0, 0.2363], ["Cu", "1c", "1/3", "2/3", 0], ["Cu", "1f", "2/3", "1/3", 0.5], ["Sb", "1d", "1/3", "2/3", 0.5], ["P", "1e", "2/3", "1/3", 0]], "relaxed_in": "r²SCAN", "before_relaxation": {"source": "a calculated one from the Open Quantum Materials Database", "space_group": "P-6m2", "cell": {"a": 4.339, "c": 8.641}, "sites": [["Sr", "2g", 0, 0, 0.2357], ["Cu", "1c", "1/3", "2/3", 0], ["Cu", "1f", "2/3", "1/3", 0.5], ["Sb", "1d", "1/3", "2/3", 0.5], ["P", "1e", "2/3", "1/3", 0]]}}, "repeats": [{"of": "relaxation and ground state", "report": ["VASP relaxed Sr₂Cu₂SbP again in r²SCAN, from our DFT code's structure but with its own starting spins, with VASP's own PAW files and energies of the elements. Our DFT code's values are in brackets.", "It has space group P-6m2, with a = 4.323 Å (4.325 Å), c = 8.704 Å (8.706 Å), and no atom shifted by more than 0.002 Å within the cell.", "Formation energy: −0.846 eV per atom (−0.845).", "Volume: 23.48 Å³ per atom (23.50).", "Gap: 0.00 eV (0.00)."], "run_times": {"this_calculation": ["The learned potential PET-OMat, finite-difference Hessian to precondition DFT's relaxation (6 atoms): 7 s on 4 vCPUs (Intel Xeon)."]}}], "notes_on_the_results": {"notes": ["The states at the Fermi level are averaged over about 0.1 eV. Its bands overlap so little that this average may be what gives it most of them, so they and the Sommerfeld coefficient are only rough.", "Through its 3 P, Sr shares a face with 1 Sr, edges with 3 Cu, and corners with 12 Sr (Sr–P–Sr 84 to 135°) and 3 Cu. Through its 3 P, Cu1 shares edges with 6 Sr, and corners with 6 Sr and 6 Cu (Cu–P–Cu 120°). That count leaves out Sb.", "The formation energy is relative to fcc Sr (ferromagnetic in r²SCAN, unlike the real metal; the moments lower that metal by about 8 meV per Sr atom), fcc Cu, rhombohedral Sb and black P (measured enthalpies usually start from red P or else from white P, which lies higher).", "No lower state came from starting with parallel spins.", "It has no gap, as the valence and conduction bands overlap, by at least 0.17 eV.", "With spin–orbit coupling it has no gap, as the valence and conduction bands overlap by at least 0.28 eV. Without it there is none, as they overlap by at least 0.17 eV. The two overlaps come from different k-points, so a change in them needn't all be the coupling's.", "Its bands, in r²SCAN, touch or overlap only slightly, and that functional can close a real gap."]}, "run_times": {"relaxation_and_ground_state": ["The learned potential PET-MAD, first guess at the structure, which DFT may not use (6 atoms): 15 s on 4 vCPUs (AMD EPYC).", "Our DFT code, r²SCAN single point, 5 runs (6 atoms): from 7 s (256 k-points, light settings) to 14 s (864 k-points) on 4 vCPUs (AMD EPYC), summing to 52 s.", "Our DFT code, r²SCAN relaxation (6 atoms, 405 k-points, 5 steps): 19 s on 4 vCPUs (AMD EPYC).", "Our DFT code, r²SCAN single point with band energies, 2 runs (6 atoms, 405 k-points): 10 s (bands at 12 k-points) and 16 s (bands at 147 k-points) on 4 vCPUs (AMD EPYC).", "Our DFT code, r²SCAN single point with band energies (6 atoms, 405 k-points, bands at 427 k-points): 12 s on 16 vCPUs (AMD EPYC).", "Our DFT code, r²SCAN single point with density of states (6 atoms, 196 k-points, 1,568-point k-mesh for the density of states): 15 s on 4 vCPUs (AMD EPYC).", "Our DFT code, r²SCAN+SOC single point with density of states (6 atoms, 196 k-points, 1,568-point k-mesh for the density of states): 17 s on 16 vCPUs (AMD EPYC).", "Our DFT code, r²SCAN+SOC single point with band energies (6 atoms, 196 k-points, bands at 11 k-points): 20 s on 4 vCPUs (AMD EPYC).", "Together these used 18 vCPU-minutes."]}}